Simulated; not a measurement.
{"formula": "ZnMnP2O7", "space_group": "P2_1/c", "property": "orbital make-up of the electronic states", "method": {"name": "r²SCAN+U (U = 1.7 eV on Mn), with Löwdin's projections of the states", "program": "our DFT code", "known_error": "In our tests on eleven compounds of Cr to Ni, VASP's U, which acts on other orbitals than our DFT code's, gave the d states 1 to 9 points more of the valence edge, in one made the lowest empty state another band's, and moved the d states' centre up by up to 0.4 eV and the anion's p down by up to 0.6 in the five where those were compared, while another choice of orbitals often changes a share by 10 to 60% of itself."}, "notes": ["Our DFT code projects the states on free atoms' orbitals, made orthogonal by Löwdin's method, and our own script averages over energy, so counts and shares are approximate.", "A shell's centre is the mean energy of the middle 80% of its filled states, over all its element's atoms, and its marks are the means around their 10% and 90% points. Its count includes its share of the bonds, so a formally empty shell has one too.", "In our tests against measurement (in arXiv:1505.05245 and arXiv:2007.11150), r²SCAN put the d states of Zn and Cd 1.6 to 3.2 eV too high.", "Energies are from the valence-band top, and states are counted down to −12 eV, or −17 for Zn 3d. A shell may have gaps between its marks, so its centre is a mean and needn't be a level. Weight in a distant band can pull a mark far out, and the centre too.", "The U lowers the filled states of the shell that it acts on and raises the empty ones, so these figures depend on its size.", "The shares of the highest filled and the lowest empty state are means over any states that are degenerate with them. Those within 0.3 eV can differ, since a flatter band nearby can outweigh that state.", "The remaining notes are on the crystal's structure and ground state.", "In our tests on oxides of divalent Mn or Ni, the gap in r²SCAN with a U was mostly too narrow, by up to 1.8 eV.", "r²SCAN+U can choose the wrong magnetic order, or give one to a crystal that really has none."], "caution": "Some of these results are doubtful; see the notes after them.", "values": {"filled_shells": {"Zn 3d": {"electrons_per_atom": 10.0, "centre_eV": -5.08, "lower_mark_eV": -6.6, "upper_mark_eV": -3.1}, "Mn 3d": {"electrons_per_atom": 5.2, "centre_eV": -2.05, "lower_mark_eV": -4.9, "upper_mark_eV": -0.4}, "P 3p": {"electrons_per_atom": 1.1, "centre_eV": -6.68, "lower_mark_eV": -10.3, "upper_mark_eV": -3.3}, "O 2p": {"electrons_per_atom": 5.1, "centre_eV": -4.29, "lower_mark_eV": -8.1, "upper_mark_eV": -1.7}}, "shares_within_0.3_eV_of_the_valence_band_top_percent": {"Mn 3d": 55, "O 2p": 39, "P 3p": 1, "Zn 3d": 1, "the rest": 4}, "shares_within_0.3_eV_of_the_conduction_band_bottom_percent": {"O 2p": 4, "Mn 3d": 1, "P 3p": 1, "the rest": 94}, "shares_of_the_highest_filled_state_percent": {"Mn 3d": 52, "O 2p": 43, "Zn 3d": 1, "P 3p": 1, "the rest": 3}, "shares_of_the_lowest_empty_state_percent": {"O 2p": 2, "Mn 3d": 1, "P 3p": 1, "the rest": 96}}, "structure": {"cell": {"a": 7.05, "b": 8.489, "c": 9.085, "beta": 112.68}, "sites": [["Zn", "4e", 0.1975, 0.0603, 0.3154], ["Mn", "4e", 0.2637, 0.068, 0.8946], ["P", "4e", 0.0315, 0.7199, 0.9682], ["P", "4e", 0.4356, 0.7362, 0.2549], ["O", "4e", 0.0115, 0.0887, 0.6547], ["O", "4e", 0.0445, 0.6182, 0.3985], ["O", "4e", 0.1235, 0.2248, 0.4519], ["O", "4e", 0.2494, 0.6728, 0.0983], ["O", "4e", 0.3817, 0.24, 0.296], ["O", "4e", 0.3809, 0.6047, 0.7987], ["O", "4e", 0.466, 0.61, 0.3813]], "relaxed_in": "r²SCAN+U (U = 1.7 eV on Mn)", "starting_structure": "a calculated one from the Materials Project"}, "ground_state": {"method": "r²SCAN+U", "program": "our DFT code", "energy_above_hull_meV_per_atom": 0, "magnetic_order": "antiferromagnetic"}, "notes_on_the_results": {"notes": ["What a shell has below the lowest energy that is counted, as in the 2s bands of N, O and F, is left out, so its count can be short. That limit may run through a band here, so the marks and centres of P 3p may depend on it.", "The rest of the states lies in shells that aren't named, such as most elements' outer s, or in no orbital, as between the atoms. At the conduction-band bottom it is so large that the named shells are a poor description. Most metals' empty p shells aren't projected on, so their neighbours' counts and shares take in part of that weight."]}, "run_times": {"this_property": ["Our DFT code, r²SCAN+U single point with density of states (44 atoms, 36 k-points, 441-point k-mesh for the density of states, spin-polarised): 7.0 min on 16 vCPUs (AMD EPYC)."]}}